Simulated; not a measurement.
{"formula": "Rb3PdH5", "space_group": "P4/mbm", "property": "point defect", "of": {"defect": "interstitial Rb"}, "method": {"name": "HSE06 supercell at one k-point, with the atoms held where r²SCAN left them after a search in PBEsol, and corrected for its size", "program": "VASP 6.6.1, with our DFT code for the band gap and the permittivities, and pydefect 0.10.1 for the correction"}, "notes": ["Charges from +1 to −1 were calculated, in a supercell of 54 atoms whose images lie 9.8 Å apart. There, at one mean-value k-point, away from Γ, VASP relaxed seven defect structures with PBEsol, and then, with r²SCAN, the best at each charge that the defect held. A relaxation stops, often at its first step in the second functional, once it is predicted to gain under 4 meV more in the first or 8 meV in the second, and that gain is counted. One that runs out of steps may have up to 50 meV left. The size correction (after Kumagai and Oba) uses a static permittivity of 7.9 to 8.9 by axis.", "Only its likeliest places were calculated, so a lower one may have been missed. Only the nearest neighbours are listed, so longer bonds may be left out.", "In such a compound of Pd, HSE06's gap may be too wide as well as too narrow, and the levels' depths err with it.", "The remaining notes are on the crystal's structure and ground state.", "The gap in r²SCAN is typically 20 to 30% too narrow, by our tests."], "caution": "Some of these results are doubtful; see the notes after them.", "values": {"host_band_gap_eV": 3.8, "stable_charges": [1, 0], "further_charges_may_be_stable": true, "transition_levels": [{"charges": "+1/0", "above_valence_band_eV": null, "below_conduction_band_eV": null}]}, "structure": {"cell": {"a": 7.727, "c": 6.024}, "sites": [["Rb", "2a", 0, 0, 0], ["Rb", "4h", 0.1841, 0.6841, 0.5], ["Pd", "2d", 0, 0.5, 0], ["H", "2b", 0, 0, 0.5], ["H", "8k", 0.3922, 0.8922, 0.1911]], "relaxed_in": "r²SCAN", "starting_structure": "a measured one, of the deuterated compound, from the Crystallography Open Database"}, "ground_state": {"method": "r²SCAN", "program": "our DFT code", "energy_above_hull_meV_per_atom": 0, "magnetic_order": "none"}, "notes_on_the_results": {"notes": ["VASP then ran HSE06 on two of the defect's structures and on the perfect cell, with the atoms held. Those are the states that were stable in r²SCAN or might become so, and the hybrid hasn't tested any other charge. The valence-band top is the perfect cell's highest level, moved by r²SCAN's step from its k-point to the true top, and the gap of 3.8 eV is HSE06's by our DFT code.", "As the Fermi level rises through the gap, the defect's charge goes from +1 to 0. (+1/0) isn't settled: at a charge of 0, the study in r²SCAN, with self-interaction taken out, traps its electron, and the hybrid binds it less than that study does, and by under 0.6 eV if at all, on a structure from that study. It isn't known whether the defect can turn negative.", "Counting from the valence-band top, the study from r²SCAN's energies, in the same gap, has (+1/0) at 2.75 eV. That study's energy at a charge of 0 isn't plain r²SCAN's, whose self-interaction tends to spread a carrier. The trapped electron's energy is taken from its orbital, as calculated in the same structure without that carrier. Not all of that study's levels are settled.", "At a charge of +1, it has 6 H at 2.68 to 3.06 Å, 1 Pd at 3.05 Å and 1 Rb at 3.12 Å, and one Rb atom has moved 1.5 Å away from it.", "With self-interaction taken out, the study in r²SCAN traps an electron 1.05 eV from the conduction-band bottom, at a charge of 0. Methods can differ by half an eV or more on such a carrier, even on one structure.", "These further numbers aren't settled. A state at a charge of 0 isn't counted, since a carrier is bound less than in r²SCAN with its self-interaction taken out. If it is counted, then by HSE06's own states, at +1 and 0, (+1/0) lies 0.33 eV below the conduction-band bottom.", "No starting structure put a second electron into the first one's distortion, so a state with two may lie lower than any here, which would deepen its level or add one."], "on_the_method": {"known_error": "This sort of defect wasn't checked systematically, but donors' levels deeper than 0.1 eV were 0.3 eV from measured ones on average, and anion vacancies' 0.5 eV."}}, "run_times": {"this_property": ["Our DFT code, r²SCAN single point (18 atoms, 36 k-points): 14 s on 4 vCPUs (Intel Xeon).", "Our DFT code, HSE06 single point with band energies (18 atoms, 3×3×3 k-mesh, bands at 2 k-points): 23 s on 16 vCPUs (AMD EPYC).", "Our DFT code, r²SCAN single point with band energies (18 atoms, 54 k-points, bands at 4 k-points): 17 s on 4 vCPUs (Intel Xeon).", "Our DFT code, r²SCAN DFPT Γ-point phonons, permittivity and Born charges with their ground state (18 atoms, 36 k-points, further k-points of its own for the field's response): 17 s on 16 vCPUs (AMD EPYC).", "pydefect, finite-size charge corrections, 15 runs: 2 to 3 s each on 4 vCPUs (AMD EPYC), summing to 32 s.", "Its runs, timed or not, include those on the perfect crystal, and the semilocal search for the defect's structures."]}}